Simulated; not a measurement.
{"formula": "Cs3Ca2Cl6", "space_group": "I4/mmm", "property": "effective masses", "method": {"name": "r²SCAN+rVV10 without spin–orbit coupling or phonons, as the bare bands' conductivity masses, averaged over each edge's carriers at 300 K", "program": "The DFT code and BoltzTraP2 26.3.1"}, "notes": ["A carrier's mass is the harmonic mean over directions.", "The distance to the next band is the least at one k-point, among the states within 0.1 eV of the edge.", "The masses are averaged over magnetic domains.", "The moments are held in their order, which a real crystal may have lost at 300 K. Another order, even of nearly the same energy, can halve or double a heavy mass.", "The remaining notes are on the crystal's structure and ground state.", "r²SCAN+rVV10 can choose the wrong magnetic order, or give one to a crystal that really has none."], "caution": "Some of these results are doubtful; see the notes after them.", "structure": {"cell": {"a": 5.396, "c": 26.312}, "sites": [["Cs", "2a", 0, 0, 0], ["Cs", "4e", 0, 0, 0.1808], ["Ca", "4e", 0, 0, 0.4129], ["Cl", "4e", 0, 0, 0.3098], ["Cl", "8g", 0, 0.5, 0.0887]], "relaxed_in": "r²SCAN+rVV10", "starting_structure": "a calculated one from the Alexandria database"}, "values": {"electron_mass_mₑ": 3.1, "electron_masses_by_direction_mₑ": {"in the ab plane": 2.6, "along c": 5.6}, "electron_density_of_states_mass_mₑ": 4.3, "effective_density_of_conduction_states_at_300_K_per_cm3": 2.2e+20, "distance_to_the_next_conduction_band_of_its_spin_eV": 0.3, "hole_mass_mₑ": 19, "hole_masses_by_direction_mₑ": {"in the ab plane": 16, "along c": 37}, "hole_density_of_states_mass_mₑ": 9.7, "effective_density_of_valence_states_at_300_K_per_cm3": 7.6e+20, "distance_to_the_next_valence_band_of_its_spin_eV": "over 3"}, "ground_state": {"method": "r²SCAN+rVV10", "program": "dft", "energy_above_hull_meV_per_atom": 53, "magnetic_order": "antiferromagnetic"}, "notes_on_the_results": {"notes": ["Holes: 15.5 mₑ in the ab plane and 36.8 along c, with a harmonic mean of 19.2. Their density-of-states mass, with all bands and valleys, is 9.71 mₑ. At the edge's own wavevector, the next band of its spin lies 4.40 eV lower. Among the states within 0.1 eV of the edge, that vertical distance falls to about 4.24 eV.", "The magnetic cell is twice as large as the crystal's primitive cell. That folds the bands, so the next band can be the same one, brought from another wavevector.", "The remaining notes are on the crystal's structure and ground state.", "Each spin is spread over several atoms or lies between them. The spin density's absolute value adds up to 0.94 μB per formula unit, and the moments within atomic spheres, without their signs, to 0.13. The state that counts as parallel spins has a net moment of 1.00 μB per formula unit."], "on_the_method": {"known_error": "We have no test on magnets or on bands as narrow as its electrons' and holes', whose masses depend strongly on the functional, and whose real carriers often hop as small polarons."}}, "run_times": {"this_property": ["r²SCAN+rVV10 single point with band energies, 5 runs (22 atoms, 100 k-points, spin-polarised): from 47 s (bands at 28 k-points) to 7.4 min (bands at 320 k-points) on 16 vCPUs (Intel Xeon), summing to 22 min.", "r²SCAN+rVV10 single point with band energies (22 atoms, 100 k-points, bands at 1 k-point, spin-polarised): 78 s on 4 vCPUs (Intel Xeon).", "BoltzTraP2, band interpolation and Boltzmann transport (22 atoms, 8 bands, 318 irreducible k-points): 5 s on 4 vCPUs (AMD EPYC).", "Together these used 5.9 vCPU-hours."]}}